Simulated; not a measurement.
{"formula": "Si3C", "space_group": "P-4m2", "property": "relaxed structure and formation energy", "method": {"name": "r²SCAN", "program": "dft", "known_error": "On alloys and other crystals with few anions or none in our tests, it missed measured formation enthalpies by 0.05 eV per atom and volumes by 1.5% on average. Its competing phases and elements may have used one too. Put on one zero, their energies agreed within 0.13 meV per atom in nine of ten, but about one magnetic run in fifty ended in another state."}, "notes": ["A learned potential took the relaxation's first steps, and DFT finished it. No distortion of lower symmetry was looked for, except any that an order of spins or orbitals brings, so the crystal may be unstable against one.", "The hull is built from a list of measured and predicted phases of these elements, in the same method. Most of those were relaxed by a learned potential and then loosely by DFT, which in a few left the potential's cell as it was.", "The states at the Fermi level are averaged over about 0.1 eV.", "A label such as Si1 counts that element's sites, in the structure's order.", "The formation energy is relative to diamond Si and graphite.", "Our list of phases has no other structure of this formula, so none was compared."], "values": {"formation_energy_eV_per_atom": 0.263, "energy_above_hull_meV_per_atom": 412, "cohesive_energy_eV_per_atom": 5.14, "band_gap_eV": 0.0, "states_at_fermi_level_per_eV_per_atom": 0.07, "unenhanced_sommerfeld_coefficient_mJ_per_K2_per_mol_of_atoms": 0.17, "density_g_per_cm3": 2.72, "volume_Å3_per_atom": 14.7, "magnetic_order": "none", "dimensions_of_bonding": 3, "is_polar": false, "nearest_neighbours_Å": {"Si–C": 1.99, "Si–Si": 2.27}, "neighbours": {"Si1": "4 Si at 2.27 Å [tetrahedron, angles 98 to 115°]", "Si2": "2 C at 1.99 Å (119° apart) and 2 Si at 2.27 Å", "C": "4 Si at 1.99 Å [CSi₄ tetrahedron, angles 105 to 119°]"}, "lowest_mixture_of_other_formulas": [{"formula": "SiC", "space_group": "P6_3mc", "share_of_atoms": 0.5, "formation_energy_eV_per_atom": -0.3, "structure_is_from": "the Materials Project"}, {"formula": "Si", "share_of_atoms": 0.5}], "energy_above_that_mixture_meV_per_atom": 412}, "structure": {"cell": {"a": 3.429, "c": 5}, "sites": [["Si", "1a", 0, 0, 0], ["Si", "2g", 0, 0.5, 0.297], ["C", "1c", 0.5, 0.5, 0.5]], "relaxed_in": "r²SCAN", "before_relaxation": {"source": "an ordered model of a disordered alloy, made by putting other elements into a structure from the Materials Project or the Crystallography Open Database and relaxing it with the learned potential PET-OMat", "space_group": "P-4m2", "cell": {"a": 3.443, "c": 5.022}, "sites": [["Si", "1a", 0, 0, 0], ["Si", "2g", 0, 0.5, 0.2979], ["C", "1c", 0.5, 0.5, 0.5]]}}, "notes_on_the_results": {"notes": ["No moments survive from a start with parallel spins.", "It has no gap, as the valence and conduction bands overlap, by at least 0.37 eV."]}, "run_times": {"relaxation_and_ground_state": ["The learned potential PET-MAD, first guess at the structure, which DFT may not use (4 atoms): 11 s on 4 vCPUs (AMD EPYC).", "r²SCAN single point, 3 runs (4 atoms): from 3 s (500 k-points, spin-polarised, light settings) to 7 s (150 k-points, spin-polarised) on 4 vCPUs (AMD EPYC), summing to 13 s.", "r²SCAN relaxation (4 atoms, 640 k-points, 6 steps): 10 s on 4 vCPUs (AMD EPYC).", "r²SCAN relaxation (4 atoms, 3,528 k-points, 5 steps): 8 s on 16 vCPUs (AMD EPYC).", "r²SCAN single point with band energies, 3 runs (4 atoms, 720 k-points): from 4 s (bands at 333 k-points) to 6 s (bands at 17 k-points) on 4 vCPUs (AMD EPYC), summing to 16 s.", "r²SCAN single point with band energies (4 atoms, 720 k-points, bands at 1,009 k-points): 6 s on 16 vCPUs (AMD EPYC).", "Together these used 7.1 vCPU-minutes."]}}